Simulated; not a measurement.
{"formula": "VNi4Pt4", "space_group": "I4/mmm", "property": "magnetic moments under pressure", "method": {"name": "r²SCAN, from cells of slightly less and more volume with the shape and atoms relaxed, at 0 K", "program": "dft", "known_error": "In our tests of r²SCAN on three strongly magnetic metals, the net moment's fall with pressure was within 12% of the measured one in two of them, but three times too small in YFe₂, and in 29 crystals whose d ln m/d ln V was 1 or more, another meta-GGA found no magnetic order in half, and typically differed by a factor of two in the rest."}, "notes": ["The values leave out spin–orbit coupling.", "The remaining notes are on the crystal's structure and ground state.", "r²SCAN can give a metal moments that are too large, or that the real one lacks, and can choose the wrong order."], "values": {"log_moment_slope_with_log_volume": 2.47, "hydrostatic_bulk_modulus_GPa": 241}, "structure": {"cell": {"a": 7.867, "c": 3.765}, "sites": [["V", "2a", 0, 0, 0], ["Ni", "8h", 0.341, 0.341, 0], ["Pt", "8i", 0.3183, 0, 0]], "relaxed_in": "r²SCAN", "starting_structure": "a calculated one, made by putting other elements into a structure from the Materials Project or the Crystallography Open Database and relaxing it with the learned potential PET-OMat"}, "ground_state": {"method": "r²SCAN", "program": "dft", "energy_above_hull_meV_per_atom": 5, "magnetic_order": "ferrimagnetic"}, "notes_on_the_results": {"notes": ["With 2% less and more volume (steps of 0.02 in ln V), and the shape and atoms relaxed, in the same magnetic order, the pressure changes by +5.06 and −4.56 GPa, which is a bulk modulus of 241 GPa. Each 1% of volume changes a by 0.33% and c by 0.34%.", "The integral of the spin density's size, which is 0.43 μB per atom, changes by −4.92% when squeezed and by +4.95% when stretched, so d ln m/d ln V is 2.47. The net moment changes by −0.061 and +0.051 μB per formula unit."]}, "run_times": {"this_property": ["r²SCAN relaxation in a fixed cell, 5 runs (9 atoms, 1,029 k-points, spin-polarised): from 14 s (2 steps) to 28 s (3 steps) on 16 vCPUs (AMD EPYC), summing to 1.8 min."]}}